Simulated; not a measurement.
{"formula": "K2MgI4", "space_group": "P2_1/m", "property": "relaxed structure and formation energy", "method": {"name": "r²SCAN+rVV10", "program": "our DFT code"}, "notes": ["A learned potential took the relaxation's first steps, and DFT finished it. No distortion of lower symmetry was looked for, except any that an order of spins or orbitals brings, so the crystal may be unstable against one.", "The values with spin–orbit coupling rest on a further run, with no atom moved. All the others leave it out. In our tests on six compounds, our DFT code and VASP differed by 0.01 eV per atom on average in the coupling's effect on the formation energy.", "The hull is built from a list of measured and predicted phases of these elements, in the same method. Most of those were relaxed by a learned potential and then loosely by DFT, which in a few left the potential's cell as it was.", "A label such as K1 counts that element's sites, in the structure's order.", "The formation energy is relative to bcc K, hcp Mg and solid I₂.", "The gap of a halide in r²SCAN+rVV10 is typically 25 to 35% too narrow, by our tests.", "With spin–orbit coupling a gap in r²SCAN+rVV10 is usually too narrow, so it needn't be nearer the real one than the gap without."], "caution": "Some of these results are doubtful; see the notes after them.", "values": {"formation_energy_eV_per_atom": -1.47, "energy_above_hull_meV_per_atom": 22, "cohesive_energy_eV_per_atom": 2.82, "band_gap_eV": 4.28, "gap_is_direct": true, "least_direct_gap_eV": 4.28, "density_g_per_cm3": 3.49, "volume_Å3_per_atom": 41.45, "magnetic_order": "none", "formation_energy_with_spin_orbit_eV_per_atom": -1.453, "band_gap_with_spin_orbit_eV": 4.04, "least_direct_gap_with_spin_orbit_eV": 4.04, "dimensions_of_bonding": 3, "is_polar": false, "nearest_neighbours_Å": {"Mg–I": 2.71, "K–I": 3.49}, "neighbours": {"K1": "6 I at 3.51 to 3.59 Å [KI₆ trigonal prism]", "K2": "8 I (6 at 3.49 to 3.60 and 2 at 4.28 Å) and 1 Mg at 4.28 Å [1 more I at 5.07 Å]", "Mg": "4 I (2 at 2.71 and 2 at 2.73 Å) [MgI₄ tetrahedron, angles 99 to 115°]", "I1": "1 Mg at 2.71 Å and 4 K (1 at 3.49, 1 at 3.51 and 2 at 4.28 Å)", "I2": "1 Mg at 2.71 Å and 2 K at 3.50 and 3.53 Å", "I3": "1 Mg at 2.73 Å and 4 K (1 at 3.55, 2 at 3.59 and 1 at 3.60 Å)"}, "lowest_mixture_of_other_formulas": [{"formula": "KMgI3", "space_group": "Pnma", "share_of_atoms": 0.714, "formation_energy_eV_per_atom": -1.411, "structure_is_from": "Alexandria"}, {"formula": "KI", "space_group": "Fm-3m", "share_of_atoms": 0.286, "formation_energy_eV_per_atom": -1.693, "structure_is_from": "the Materials Project"}], "energy_above_that_mixture_meV_per_atom": 22}, "structure": {"cell": {"a": 7.949, "b": 8.117, "c": 9.435, "beta": 107.58}, "sites": [["K", "2e", 0.2239, 0.25, 0.0571], ["K", "2e", 0.2452, 0.25, 0.5605], ["Mg", "2e", 0.7687, 0.25, 0.1948], ["I", "2e", 0.5767, 0.25, 0.3876], ["I", "2e", 0.5775, 0.25, 0.9031], ["I", "4f", -0.0025, 0.0056, 0.7452]], "relaxed_in": "r²SCAN+rVV10", "before_relaxation": {"source": "a calculated one from the Alexandria database", "space_group": "P2_1/m", "cell": {"a": 8.229, "b": 8.31, "c": 9.778, "beta": 107.67}, "sites": [["K", "2e", 0.2204, 0.25, 0.0572], ["K", "2e", 0.2493, 0.25, 0.5604], ["Mg", "2e", 0.7599, 0.25, 0.1932], ["I", "2e", 0.5692, 0.25, 0.3777], ["I", "2e", 0.5712, 0.25, 0.9105], ["I", "4f", 0.0101, 0.0017, 0.7467]]}}, "notes_on_the_results": {"notes": ["Learned potentials relaxed some other structures of this formula and put them higher, and DFT didn't calculate them, so one may still be lower. The nearest is in space group I4/mmm, and is estimated to lie about 50 meV per atom higher.", "The relaxed crystal is itself among the listed phases, one built by analogy with a form of K₂ZnI₄.", "No moments survive from a start with parallel spins.", "The band gap is direct, at Γ."], "on_the_method": {"known_error": "On compounds with a large volume per atom in our tests, it missed measured formation enthalpies by 0.06 eV per atom and volumes by 1.7% on average. Its competing phases and elements may have used any of our builds. Put on one zero, their energies agreed within 0.13 meV per atom in nine of ten, but about one magnetic run in fifty ended in another state."}}, "run_times": {"relaxation_and_ground_state": ["The learned potential PET-MAD, first guess at the structure, which DFT may not use (14 atoms): 12 s on 4 vCPUs (AMD EPYC).", "Our DFT code, r²SCAN+rVV10 single point (14 atoms, 3×3×3 k-mesh, spin-polarised): 9 s on 16 vCPUs (Intel Xeon).", "Our DFT code, r²SCAN+rVV10 single point (14 atoms, 12 k-points): 12 s on 4 vCPUs (Intel Xeon).", "Our DFT code, r²SCAN+rVV10 relaxation, 2 runs (14 atoms): 19 s (72 k-points, 2 steps) and 22 s (3×3×3 k-mesh, 6 steps) on 16 vCPUs (Intel Xeon).", "Our DFT code, r²SCAN+rVV10 single point with band energies (14 atoms, 3×3×3 k-mesh, bands at 55 k-points): 17 s on 16 vCPUs (Intel Xeon).", "Our DFT code, r²SCAN+rVV10 single point with band energies (14 atoms, 3×3×3 k-mesh, bands at 5 k-points): 19 s on 4 vCPUs (Intel Xeon).", "Our DFT code, r²SCAN+rVV10+SOC single point with band energies, 2 runs (14 atoms, 12 k-points): 12 s (bands at 12 k-points) and 26 s (with a search for the band edges over many further k-points) on 16 vCPUs.", "Together these used 31 vCPU-minutes."]}}